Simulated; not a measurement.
{"formula": "BaMnP2O7", "space_group": "P2_1/c", "property": "electric field gradients and quadrupole couplings", "method": {"name": "r²SCAN+U (U = 1.7 eV on Mn)", "program": "dft", "known_error": "In our tests on 74 crystals, none a known magnet or with a U, 83 quadrupole couplings lay typically 10% from the measured ones, but small ones can be far off, and in four salts with nearly degenerate d orbitals Fe's Mössbauer splittings were mostly 1.6 to 3 times too large."}, "notes": ["The gradients are for atoms at rest. Vzz is the tensor's principal value of largest size. A coupling is the size of eQVzz/h, for the isotope's tabulated quadrupole moment Q (Stone, IAEA, INDC(NDS)-0833, 2021). A site's number counts its element's sites in the structure's order.", "The gradients are those of the magnetic state, whose order, uneven filling of the orbitals or slight distortion can give a site a gradient or an asymmetry that the structure's symmetry forbids. Where it makes a site's atoms differ, the largest is given. An NQR line leaves out the hyperfine field of that order, which would split it.", "The remaining notes are on the crystal's structure and ground state.", "In our tests on oxides of divalent Mn or Ni, the gap in r²SCAN with a U was mostly too narrow, by up to 1.8 eV.", "r²SCAN+U can choose the wrong magnetic order, or give one to a crystal that really has none."], "caution": "Some of these results are doubtful; see the notes after them.", "values": {"sites": {"Ba": {"Vzz_1e21_V_per_m2": 7.73, "asymmetry": 0.94, "isotope": "137Ba", "quadrupole_coupling_size_MHz": 44.1, "highest_NQR_line_MHz": 25.1}, "Mn": {"Vzz_1e21_V_per_m2": 6.78, "asymmetry": 0.18, "Vzz_axis": "at 82° to its shortest bond (to O)", "isotope": "55Mn", "quadrupole_coupling_size_MHz": 54.1, "highest_NQR_line_MHz": 16.1}, "P1": {"Vzz_1e21_V_per_m2": 5.19, "asymmetry": 0.17}, "P2": {"Vzz_1e21_V_per_m2": 4.98, "asymmetry": 0.28}, "O1": {"Vzz_1e21_V_per_m2": 9.16, "asymmetry": 0.38, "isotope": "17O", "quadrupole_coupling_size_MHz": 5.67, "highest_NQR_line_MHz": 1.66}, "O2": {"Vzz_1e21_V_per_m2": 8.22, "asymmetry": 0.28, "isotope": "17O", "quadrupole_coupling_size_MHz": 5.09, "highest_NQR_line_MHz": 1.5}, "O3": {"Vzz_1e21_V_per_m2": 13.1, "asymmetry": 0.49, "isotope": "17O", "quadrupole_coupling_size_MHz": 8.08, "highest_NQR_line_MHz": 2.32}, "O4": {"Vzz_1e21_V_per_m2": 7.72, "asymmetry": 0.06, "isotope": "17O", "quadrupole_coupling_size_MHz": 4.78, "highest_NQR_line_MHz": 1.43}, "O5": {"Vzz_1e21_V_per_m2": 7.9, "asymmetry": 0.3, "isotope": "17O", "quadrupole_coupling_size_MHz": 4.89, "highest_NQR_line_MHz": 1.44}, "O6": {"Vzz_1e21_V_per_m2": 9.11, "asymmetry": 0.23, "isotope": "17O", "quadrupole_coupling_size_MHz": 5.64, "highest_NQR_line_MHz": 1.67}, "O7": {"Vzz_1e21_V_per_m2": 8.66, "asymmetry": 0.2, "isotope": "17O", "quadrupole_coupling_size_MHz": 5.36, "highest_NQR_line_MHz": 1.59}}}, "structure": {"cell": {"a": 5.579, "b": 8.593, "c": 14.042, "beta": 112.97}, "sites": [["Ba", "4e", 0.0594, 0.1417, 0.2799], ["Mn", "4e", 0.4268, 0.1583, 0.6081], ["P", "4e", 0.2054, 0.693, 0.0184], ["P", "4e", 0.4138, 0.55, 0.6624], ["O", "4e", 0.0624, 0.1675, 0.4795], ["O", "4e", 0.2116, 0.6789, 0.9111], ["O", "4e", 0.2838, 0.6276, 0.5494], ["O", "4e", 0.2967, 0.0816, 0.796], ["O", "4e", 0.2898, 0.6254, 0.7312], ["O", "4e", 0.3431, 0.1211, 0.1479], ["O", "4e", 0.4132, 0.5925, 0.0985]], "relaxed_in": "r²SCAN+U (U = 1.7 eV on Mn)", "starting_structure": "a calculated one from the Materials Project"}, "ground_state": {"method": "r²SCAN+U", "program": "dft", "energy_above_hull_meV_per_atom": 0, "magnetic_order": "antiferromagnetic"}, "notes_on_the_results": {"notes": ["By Löwdin's projections, Mn's d orbitals hold 5.19 electrons, and dxy + dx²−y² − (dxz + dyz)/2 − dz² is +0.04, with z along the axis of Vzz. These counts move charge from anions to cations, so they compare only between sites with like neighbours, and to about 0.03 electron. A positive imbalance makes Vzz more positive, but uneven p orbitals, which aren't counted, often outweigh it.", "Where the asymmetry is near 1, Vzz's sign and axis say little."]}, "run_times": {"this_property": ["r²SCAN+U single point with electric field gradients (88 atoms, 36 k-points, spin-polarised): 2.0 min on 16 vCPUs (AMD EPYC).", "r²SCAN+U single point (88 atoms, 36 k-points, spin-polarised): 3.3 min on 16 vCPUs (AMD EPYC).", "Together these used 85 vCPU-minutes."]}}